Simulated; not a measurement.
{"material": "amorphous Zr₀.₆Si₀.₄O₂ on GaN", "family": "amorphous insulators on GaN and silicon carbide", "design": {"channel": "GaN", "host": "Zr", "guest": "Si", "share": 0.4, "nitrogen": 0}, "what": "one periodic stack of amorphous Zr₀.₆Si₀.₄O₂ and GaN(0001), with two interfaces", "formula": "Ga120Zr22H18N120O83Si15", "method": "Quenched from the melt with the learned potential PET-MAD, and partly relaxed in r²SCAN with the channel's inner planes held. The barriers use this stack's line-up, HSE06 edges for the channel, and dielectric-dependent PBE0 edges for the vibrating glass. The channel is two mirrored halves, whose backs are capped with hydrogen and face each other across a gap.", "check_against_measurements": {"summary": "Barriers for holes were compared with 18 photoemission values from three groups, mostly of simple oxides on GaN. A change of insulator within one group's values was 0.63 eV off, against 1.03 eV for predicting no change, but among the metal oxides alone it was hardly better than predicting no change. Barriers for electrons failed the same check (1.6 eV off, no better than no change), and oxynitrides, the interface's own dipole and the other properties are unchecked.", "properties": {"barrier for holes": {"bar": "missed, with an error in a change of 0.63 eV, where 0.5 was allowed and predicting no change gives 1.03", "least_change_taken_as_resolved": "0.65 eV"}}, "failed": {"barrier for electrons": "an error in a change of 1.63 eV, against a bar of 0.50 and 1.60 for predicting no change"}}, "caveats": ["The hybrid's gaps of these glasses can miss those of real films by about 2 eV either way. Silica's is 9.9 eV against a measured 8.9 (Afanas'ev and Stesmans, 2000), and MgO's barriers on GaN are 2.3 eV for holes and 0.1 for electrons, against a measured 1.2 and 2.8 (Supardan and colleagues, 2019)."], "caution": "Some of these results are doubtful; see the notes after them.", "against_photoemission": "This very pair wasn't compared. In the check's ZrO₂ on GaN, the insulator's conduction edge over the channel's valence edge is 0.32 eV below one group's measured value, and the barrier for holes is 0.75 eV above one group's measured value. This design may miss by another amount.", "quench_ps": 13.8, "barriers_ev": {"electrons": 2.094, "holes": 1.479}, "r2scan_gap_at_one_k_point_ev": 2.377, "largest_force_left_ev_angstrom": 0.078, "structure_from_learned_potential": {"lattice_angstrom": [[9.567, 5.524, 0.0], [-9.567, 5.524, 0.0], [0.0, 0.0, 45.888]], "sites_fractional": [["Ga", 0.0038, 0.4998, 0.6038], ["Ga", 0.1729, 0.8322, 0.6137], ["Ga", 0.0058, 0.9967, 0.6163], ["Ga", 0.1636, 0.3263, 0.6125], ["Ga", 0.3321, 0.6582, 0.613], ["Ga", 0.3341, 0.1618, 0.6114], ["Ga", 0.5054, 0.4966, 0.6131], ["Ga", 0.652, 0.8187, 0.6127], ["Ga", 0.4987, 0.9983, 0.61], ["Ga", 0.6649, 0.3279, 0.6073], ["Ga", 0.8349, 0.6624, 0.6123], ["Ga", 0.8314, 0.1639, 0.6111], ["N", 0.1684, 0.6675, 0.5962], ["N", 0.332, 0.9948, 0.5966], ["N", 0.1652, 0.1612, 0.598], ["N", 0.3345, 0.4928, 0.5994], ["N", 0.4933, 0.8288, 0.5971], ["N", 0.4983, 0.3283, 0.5964], ["N", 0.6695, 0.6637, 0.5975], ["N", 0.8305, 0.9917, 0.6018], ["N", 0.6677, 0.1631, 0.5955], ["N", 0.834, 0.4962, 0.5961], ["N", 0.0028, 0.8292, 0.5997], ["N", 0.9982, 0.3296, 0.5965], ["Ga", 0.169, 0.6696, 0.554], ["Ga", 0.3328, 0.9992, 0.5548], ["Ga", 0.1662, 0.1652, 0.5557], ["Ga", 0.3337, 0.4989, 0.556], ["Ga", 0.499, 0.8327, 0.5549], ["Ga", 0.4984, 0.3326, 0.5545], ["Ga", 0.6668, 0.6661, 0.5553], ["Ga", 0.8334, 0.9977, 0.5565], ["Ga", 0.6667, 0.1658, 0.5538], ["Ga", 0.8326, 0.5003, 0.5536], ["Ga", 0.0011, 0.8333, 0.5564], ["Ga", 1.0, 0.3315, 0.5539], ["N", 0.0, 0.5, 0.5409], ["N", 0.1667, 0.8333, 0.5409], ["N", 0.0, 0.0, 0.5409], ["N", 0.1667, 0.3333, 0.5409], ["N", 0.3333, 0.6667, 0.5409], ["N", 0.3333, 0.1667, 0.5409], ["N", 0.5, 0.5, 0.5409], ["N", 0.6667, 0.8333, 0.5409], ["N", 0.5, 0.0, 0.5409], ["N", 0.6667, 0.3333, 0.5409], ["N", 0.8333, 0.6667, 0.5409], ["N", 0.8333, 0.1667, 0.5409], ["Ga", 0.0, 0.5, 0.4982], ["Ga", 0.1667, 0.8333, 0.4982], ["Ga", 0.0, 0.0, 0.4982], ["Ga", 0.1667, 0.3333, 0.4982], ["Ga", 0.3333, 0.6667, 0.4982], ["Ga", 0.3333, 0.1667, 0.4982], ["Ga", 0.5, 0.5, 0.4982], ["Ga", 0.6667, 0.8333, 0.4982], ["Ga", 0.5, 0.0, 0.4982], ["Ga", 0.6667, 0.3333, 0.4982], ["Ga", 0.8333, 0.6667, 0.4982], ["Ga", 0.8333, 0.1667, 0.4982], ["N", 0.1667, 0.6667, 0.4843], ["N", 0.3333, 1.0, 0.4843], ["N", 0.1667, 0.1667, 0.4843], ["N", 0.3333, 0.5, 0.4843], ["N", 0.5, 0.8333, 0.4843], ["N", 0.5, 0.3333, 0.4843], ["N", 0.6667, 0.6667, 0.4843], ["N", 0.8333, 1.0, 0.4843], ["N", 0.6667, 0.1667, 0.4843], ["N", 0.8333, 0.5, 0.4843], ["N", 0.0, 0.8333, 0.4843], ["N", 1.0, 0.3333, 0.4843], ["Ga", 0.1667, 0.6667, 0.4416], ["Ga", 0.3333, 1.0, 0.4416], ["Ga", 0.1667, 0.1667, 0.4416], ["Ga", 0.3333, 0.5, 0.4416], ["Ga", 0.5, 0.8333, 0.4416], ["Ga", 0.5, 0.3333, 0.4416], ["Ga", 0.6667, 0.6667, 0.4416], ["Ga", 0.8333, 1.0, 0.4416], ["Ga", 0.6667, 0.1667, 0.4416], ["Ga", 0.8333, 0.5, 0.4416], ["Ga", 0.0, 0.8333, 0.4416], ["Ga", 1.0, 0.3333, 0.4416], ["N", 0.0, 0.5, 0.4277], ["N", 0.1667, 0.8333, 0.4277], ["N", 0.0, 0.0, 0.4277], ["N", 0.1667, 0.3333, 0.4277], ["N", 0.3333, 0.6667, 0.4277], ["N", 0.3333, 0.1667, 0.4277], ["N", 0.5, 0.5, 0.4277], ["N", 0.6667, 0.8333, 0.4277], ["N", 0.5, 0.0, 0.4277], ["N", 0.6667, 0.3333, 0.4277], ["N", 0.8333, 0.6667, 0.4277], ["N", 0.8333, 0.1667, 0.4277], ["Ga", 0.0, 0.5, 0.385], ["Ga", 0.1667, 0.8333, 0.385], ["Ga", 0.0, 0.0, 0.385], ["Ga", 0.1667, 0.3333, 0.385], ["Ga", 0.3333, 0.6667, 0.385], ["Ga", 0.3333, 0.1667, 0.385], ["Ga", 0.5, 0.5, 0.385], ["Ga", 0.6667, 0.8333, 0.385], ["Ga", 0.5, 0.0, 0.385], ["Ga", 0.6667, 0.3333, 0.385], ["Ga", 0.8333, 0.6667, 0.385], ["Ga", 0.8333, 0.1667, 0.385], ["N", 0.1667, 0.6667, 0.3711], ["N", 0.3333, 1.0, 0.3711], ["N", 0.1667, 0.1667, 0.3711], ["N", 0.3333, 0.5, 0.3711], ["N", 0.5, 0.8333, 0.3711], ["N", 0.5, 0.3333, 0.3711], ["N", 0.6667, 0.6667, 0.3711], ["N", 0.8333, 1.0, 0.3711], ["N", 0.6667, 0.1667, 0.3711], ["N", 0.8333, 0.5, 0.3711], ["N", 0.0, 0.8333, 0.3711], ["N", 1.0, 0.3333, 0.3711], ["H", 0.3333, 1.0, 0.3489], ["H", 0.1667, 0.1667, 0.3489], ["H", 0.3333, 0.5, 0.3489], ["H", 0.5, 0.8333, 0.3489], ["H", 0.6667, 0.6667, 0.3489], ["H", 0.6667, 0.1667, 0.3489], ["H", 0.8333, 0.5, 0.3489], ["H", 0.0, 0.8333, 0.3489], ["H", 1.0, 0.3333, 0.3489], ["Ga", 0.9919, 0.5028, 0.0008], ["Ga", 0.1716, 0.8386, 0.001], ["Ga", 0.0006, 0.0036, 0.9989], ["Ga", 0.1688, 0.3379, 0.0012], ["Ga", 0.3264, 0.668, 0.0025], ["Ga", 0.3343, 0.1702, 0.9991], ["Ga", 0.4974, 0.5078, 0.9995], ["Ga", 0.6626, 0.8364, 0.9977], ["Ga", 0.5028, 0.0081, 0.997], ["Ga", 0.6654, 0.3348, 0.0058], ["Ga", 0.8286, 0.6702, 0.0018], ["Ga", 0.8328, 0.1671, 0.9989], ["N", 0.159, 0.667, 0.0148], ["N", 0.3376, 0.0058, 0.0139], ["N", 0.1674, 0.1696, 0.0137], ["N", 0.331, 0.5037, 0.0158], ["N", 0.4953, 0.8376, 0.0126], ["N", 0.4967, 0.3392, 0.014], ["N", 0.6626, 0.6729, 0.0141], ["N", 0.833, 0.0002, 0.0133], ["N", 0.6684, 0.167, 0.0148], ["N", 0.8318, 0.5047, 0.0164], ["N", 0.001, 0.8368, 0.013], ["N", 0.9986, 0.3376, 0.0127], ["Ga", 0.1655, 0.6666, 0.0571], ["Ga", 0.3352, 0.0012, 0.0562], ["Ga", 0.1669, 0.1666, 0.0563], ["Ga", 0.3333, 0.5002, 0.0573], ["Ga", 0.5002, 0.8348, 0.0557], ["Ga", 0.498, 0.3341, 0.0567], ["Ga", 0.6654, 0.6677, 0.0564], ["Ga", 0.8332, 0.9995, 0.0558], ["Ga", 0.6668, 0.1649, 0.0569], ["Ga", 0.8342, 0.5013, 0.0579], ["Ga", 0.0004, 0.8342, 0.0562], ["Ga", 0.9995, 0.3336, 0.0561], ["N", 0.0, 0.5, 0.0705], ["N", 0.1667, 0.8333, 0.0705], ["N", 0.0, 0.0, 0.0705], ["N", 0.1667, 0.3333, 0.0705], ["N", 0.3333, 0.6667, 0.0705], ["N", 0.3333, 0.1667, 0.0705], ["N", 0.5, 0.5, 0.0705], ["N", 0.6667, 0.8333, 0.0705], ["N", 0.5, 0.0, 0.0705], ["N", 0.6667, 0.3333, 0.0705], ["N", 0.8333, 0.6667, 0.0705], ["N", 0.8333, 0.1667, 0.0705], ["Ga", 0.0, 0.5, 0.1132], ["Ga", 0.1667, 0.8333, 0.1132], ["Ga", 0.0, 0.0, 0.1132], ["Ga", 0.1667, 0.3333, 0.1132], ["Ga", 0.3333, 0.6667, 0.1132], ["Ga", 0.3333, 0.1667, 0.1132], ["Ga", 0.5, 0.5, 0.1132], ["Ga", 0.6667, 0.8333, 0.1132], ["Ga", 0.5, 0.0, 0.1132], ["Ga", 0.6667, 0.3333, 0.1132], ["Ga", 0.8333, 0.6667, 0.1132], ["Ga", 0.8333, 0.1667, 0.1132], ["N", 0.1667, 0.6667, 0.1271], ["N", 0.3333, 1.0, 0.1271], ["N", 0.1667, 0.1667, 0.1271], ["N", 0.3333, 0.5, 0.1271], ["N", 0.5, 0.8333, 0.1271], ["N", 0.5, 0.3333, 0.1271], ["N", 0.6667, 0.6667, 0.1271], ["N", 0.8333, 1.0, 0.1271], ["N", 0.6667, 0.1667, 0.1271], ["N", 0.8333, 0.5, 0.1271], ["N", 0.0, 0.8333, 0.1271], ["N", 1.0, 0.3333, 0.1271], ["Ga", 0.1667, 0.6667, 0.1698], ["Ga", 0.3333, 1.0, 0.1698], ["Ga", 0.1667, 0.1667, 0.1698], ["Ga", 0.3333, 0.5, 0.1698], ["Ga", 0.5, 0.8333, 0.1698], ["Ga", 0.5, 0.3333, 0.1698], ["Ga", 0.6667, 0.6667, 0.1698], ["Ga", 0.8333, 1.0, 0.1698], ["Ga", 0.6667, 0.1667, 0.1698], ["Ga", 0.8333, 0.5, 0.1698], ["Ga", 0.0, 0.8333, 0.1698], ["Ga", 1.0, 0.3333, 0.1698], ["N", 0.0, 0.5, 0.1837], ["N", 0.1667, 0.8333, 0.1837], ["N", 0.0, 0.0, 0.1837], ["N", 0.1667, 0.3333, 0.1837], ["N", 0.3333, 0.6667, 0.1837], ["N", 0.3333, 0.1667, 0.1837], ["N", 0.5, 0.5, 0.1837], ["N", 0.6667, 0.8333, 0.1837], ["N", 0.5, 0.0, 0.1837], ["N", 0.6667, 0.3333, 0.1837], ["N", 0.8333, 0.6667, 0.1837], ["N", 0.8333, 0.1667, 0.1837], ["Ga", 0.0, 0.5, 0.2264], ["Ga", 0.1667, 0.8333, 0.2264], ["Ga", 0.0, 0.0, 0.2264], ["Ga", 0.1667, 0.3333, 0.2264], ["Ga", 0.3333, 0.6667, 0.2264], ["Ga", 0.3333, 0.1667, 0.2264], ["Ga", 0.5, 0.5, 0.2264], ["Ga", 0.6667, 0.8333, 0.2264], ["Ga", 0.5, 0.0, 0.2264], ["Ga", 0.6667, 0.3333, 0.2264], ["Ga", 0.8333, 0.6667, 0.2264], ["Ga", 0.8333, 0.1667, 0.2264], ["N", 0.1667, 0.6667, 0.2403], ["N", 0.3333, 1.0, 0.2403], ["N", 0.1667, 0.1667, 0.2403], ["N", 0.3333, 0.5, 0.2403], ["N", 0.5, 0.8333, 0.2403], ["N", 0.5, 0.3333, 0.2403], ["N", 0.6667, 0.6667, 0.2403], ["N", 0.8333, 1.0, 0.2403], ["N", 0.6667, 0.1667, 0.2403], ["N", 0.8333, 0.5, 0.2403], ["N", 0.0, 0.8333, 0.2403], ["N", 1.0, 0.3333, 0.2403], ["H", 0.3333, 1.0, 0.2626], ["H", 0.1667, 0.1667, 0.2626], ["H", 0.3333, 0.5, 0.2626], ["H", 0.5, 0.8333, 0.2626], ["H", 0.6667, 0.6667, 0.2626], ["H", 0.6667, 0.1667, 0.2626], ["H", 0.8333, 0.5, 0.2626], ["H", 0.0, 0.8333, 0.2626], ["H", 1.0, 0.3333, 0.2626], ["O", 0.1576, 0.6681, 0.7011], ["Zr", 0.8279, 0.8965, 0.7176], ["O", 0.9525, 0.5252, 0.9586], ["O", 0.6501, 0.8614, 0.9587], ["O", 0.0877, 0.7493, 0.8378], ["O", 0.1651, 0.4731, 0.8663], ["O", 0.0123, 0.5648, 0.8947], ["O", 0.0938, 0.2796, 0.6489], ["O", 0.1024, 0.4048, 0.768], ["O", 0.503, 0.256, 0.743], ["O", 0.5027, 0.9669, 0.8054], ["O", 0.2094, 0.8418, 0.9613], ["O", 0.4073, 0.3548, 0.7848], ["Si", 0.3169, 0.5091, 0.9486], ["O", 0.2296, 0.1242, 0.7558], ["Zr", 0.7208, 0.7577, 0.8482], ["O", 0.0087, 0.8966, 0.7202], ["O", 0.9909, 0.6277, 0.7491], ["Zr", 0.9261, 0.3256, 0.7909], ["O", 0.8876, 0.0819, 0.7037], ["O", 0.7144, 0.3749, 0.8635], ["Zr", 0.1681, 0.9889, 0.9328], ["O", 0.7596, 0.1202, 0.7949], ["O", 0.788, 0.6323, 0.9632], ["Zr", 0.9722, 0.2567, 0.6816], ["Zr", 0.141, 0.9176, 0.7532], ["Si", 0.6821, 0.4772, 0.6635], ["O", 0.7216, 0.4985, 0.7719], ["O", 0.6894, 0.466, 0.6982], ["O", 0.677, 0.8683, 0.8242], ["O", 0.7972, 0.9015, 0.759], ["Si", 0.7916, 0.5016, 0.9497], ["Si", 0.1681, 0.366, 0.8397], ["O", 0.1451, 0.3847, 0.7077], ["Si", 0.6348, 0.1136, 0.815], ["O", 0.8522, 0.0501, 0.9089], ["O", 0.2557, 0.2298, 0.6947], ["Zr", 0.356, 0.8225, 0.7324], ["O", 0.0296, 0.7716, 0.9244], ["Si", 0.2437, 0.7177, 0.6711], ["O", 0.5438, 0.9211, 0.7464], ["Zr", 0.6364, 0.8845, 0.7809], ["O", 0.8005, 0.1837, 0.6513], ["Si", 0.3828, 0.9326, 0.8884], ["O", 0.0209, 0.2909, 0.8238], ["O", 0.0334, 0.9782, 0.6553], ["Zr", 0.5783, 0.3973, 0.8085], ["Zr", 0.2962, 0.1721, 0.8747], ["O", 0.8955, 0.3008, 0.873], ["Zr", 0.3272, 0.5088, 0.7751], ["O", 0.0502, 0.3756, 0.9187], ["Zr", 0.3803, 0.6698, 0.8773], ["O", 0.284, 0.6223, 0.7445], ["O", 0.4572, 0.3069, 0.9027], ["Zr", 0.0593, 0.499, 0.7301], ["O", 0.2698, 0.6203, 0.9633], ["O", 0.5401, 0.6366, 0.8731], ["O", 0.4617, 0.529, 0.9612], ["O", 0.3535, 0.3956, 0.7373], ["Si", 0.6517, 0.1706, 0.663], ["O", 0.0356, 0.0248, 0.9589], ["O", 0.9393, 0.7479, 0.7893], ["O", 0.821, 0.6092, 0.6505], ["Zr", 0.3011, 0.8645, 0.818], ["Si", 0.0278, 0.4285, 0.8878], ["O", 0.2901, 0.4728, 0.8185], ["Si", 0.2911, 0.3845, 0.7034], ["O", 0.3384, 0.7366, 0.8408], ["O", 0.3513, 0.1545, 0.9592], ["O", 0.5388, 0.7208, 0.6451], ["O", 0.7973, 0.6742, 0.8832], ["O", 0.3241, 0.558, 0.9153], ["Zr", 0.0023, 0.7511, 0.8799], ["O", 0.6165, 0.2432, 0.8054], ["O", 0.407, 0.7767, 0.6864], ["Zr", 0.6956, 0.3314, 0.7259], ["O", 0.7115, 0.4481, 0.9189], ["Zr", 0.0183, 0.1833, 0.9313], ["O", 0.232, 0.6033, 0.6479], ["O", 0.6395, 0.1754, 0.6975], ["O", 0.3321, 0.1273, 0.6499], ["O", 0.3992, 0.5303, 0.6878], ["Zr", 0.1998, 0.0326, 0.68], ["Si", 0.3727, 0.2694, 0.7534], ["O", 0.1686, 0.9604, 0.8051], ["O", 0.1929, 0.2519, 0.8564], ["O", 0.6827, 0.3501, 0.966], ["Si", 0.0271, 0.8331, 0.8182], ["O", 0.6614, 0.1793, 0.9055], ["Si", 0.8888, 0.5853, 0.7774], ["O", 0.5496, 0.0593, 0.9577], ["O", 0.8518, 0.3457, 0.7507], ["O", 0.3638, 0.9948, 0.8573], ["O", 0.6711, 0.3237, 0.6495], ["O", 0.9238, 0.5003, 0.802], ["Zr", 0.5334, 0.2226, 0.9338], ["O", 0.5437, 0.4675, 0.6504], ["O", 0.5039, 0.6783, 0.781], ["O", 0.2697, 0.946, 0.7184], ["Zr", 0.6162, 0.4693, 0.8787], ["O", 0.8493, 0.1549, 0.9592], ["O", 0.2113, 0.8314, 0.6546], ["Zr", 0.6796, 0.0067, 0.9315], ["O", 0.9357, 0.8584, 0.8419], ["O", 0.1921, 0.3535, 0.9606], ["Si", 0.5013, 0.6953, 0.6795], ["O", 0.5288, 0.0325, 0.649], ["O", 0.4637, 0.3237, 0.8476], ["Si", 0.7304, 0.2439, 0.8734], ["O", 0.5061, 0.8912, 0.8944], ["O", 0.6635, 0.1199, 0.8496], ["O", 0.2526, 0.7745, 0.8968], ["O", 0.1327, 0.9584, 0.8861], ["O", 0.6756, 0.574, 0.8319], ["O", 0.9181, 0.3927, 0.6975], ["O", 0.2619, 0.8364, 0.7719], ["Zr", 0.1363, 0.6692, 0.9346], ["O", 0.6406, 0.7633, 0.699], ["O", 0.1824, 0.1678, 0.9135], ["O", 0.372, 0.0401, 0.9116]]}, "structure_after_r2scan": {"lattice_angstrom": [[9.567, 5.524, 0.0], [-9.567, 5.524, 0.0], [0.0, 0.0, 45.888]], "sites_fractional": [["Ga", 0.0043, 0.5006, 0.6047], ["Ga", 0.1736, 0.8326, 0.6136], ["Ga", 0.0051, 0.9967, 0.6165], ["Ga", 0.1633, 0.3267, 0.6125], ["Ga", 0.3331, 0.659, 0.6132], ["Ga", 0.3333, 0.162, 0.6115], ["Ga", 0.5053, 0.4975, 0.6132], ["Ga", 0.651, 0.8187, 0.6124], ["Ga", 0.499, 0.9998, 0.61], ["Ga", 0.665, 0.3292, 0.6073], ["Ga", 0.8354, 0.6634, 0.612], ["Ga", 0.8312, 0.1648, 0.611], ["N", 0.1689, 0.6679, 0.5963], ["N", 0.3322, 0.9958, 0.5967], ["N", 0.1645, 0.1614, 0.5981], ["N", 0.3345, 0.4933, 0.5993], ["N", 0.4934, 0.8304, 0.597], ["N", 0.4981, 0.3288, 0.5965], ["N", 0.6696, 0.6643, 0.5974], ["N", 0.8299, 0.9923, 0.6018], ["N", 0.6679, 0.1646, 0.5955], ["N", 0.8344, 0.4968, 0.5962], ["N", 0.0036, 0.8303, 0.5996], ["N", 0.9981, 0.3302, 0.5966], ["Ga", 0.169, 0.6696, 0.5542], ["Ga", 0.3329, 0.9994, 0.5549], ["Ga", 0.1661, 0.1653, 0.5558], ["Ga", 0.3337, 0.499, 0.5561], ["Ga", 0.4988, 0.833, 0.5549], ["Ga", 0.4982, 0.3326, 0.5546], ["Ga", 0.6669, 0.6661, 0.5552], ["Ga", 0.8333, 0.9977, 0.5566], ["Ga", 0.6666, 0.1659, 0.5539], ["Ga", 0.8329, 0.5004, 0.5537], ["Ga", 0.0013, 0.8336, 0.5564], ["Ga", 1.0, 0.3318, 0.5541], ["N", 0.0, 0.5, 0.5409], ["N", 0.1667, 0.8333, 0.5409], ["N", 0.0, 0.0, 0.5409], ["N", 0.1667, 0.3333, 0.5409], ["N", 0.3333, 0.6667, 0.5409], ["N", 0.3333, 0.1667, 0.5409], ["N", 0.5, 0.5, 0.5409], ["N", 0.6667, 0.8333, 0.5409], ["N", 0.5, 0.0, 0.5409], ["N", 0.6667, 0.3333, 0.5409], ["N", 0.8333, 0.6667, 0.5409], ["N", 0.8333, 0.1667, 0.5409], ["Ga", 0.0, 0.5, 0.4982], ["Ga", 0.1667, 0.8333, 0.4982], ["Ga", 0.0, 0.0, 0.4982], ["Ga", 0.1667, 0.3333, 0.4982], ["Ga", 0.3333, 0.6667, 0.4982], ["Ga", 0.3333, 0.1667, 0.4982], ["Ga", 0.5, 0.5, 0.4982], ["Ga", 0.6667, 0.8333, 0.4982], ["Ga", 0.5, 0.0, 0.4982], ["Ga", 0.6667, 0.3333, 0.4982], ["Ga", 0.8333, 0.6667, 0.4982], ["Ga", 0.8333, 0.1667, 0.4982], ["N", 0.1667, 0.6667, 0.4843], ["N", 0.3333, 1.0, 0.4843], ["N", 0.1667, 0.1667, 0.4843], ["N", 0.3333, 0.5, 0.4843], ["N", 0.5, 0.8333, 0.4843], ["N", 0.5, 0.3333, 0.4843], ["N", 0.6667, 0.6667, 0.4843], ["N", 0.8333, 1.0, 0.4843], ["N", 0.6667, 0.1667, 0.4843], ["N", 0.8333, 0.5, 0.4843], ["N", 0.0, 0.8333, 0.4843], ["N", 1.0, 0.3333, 0.4843], ["Ga", 0.1667, 0.6667, 0.4416], ["Ga", 0.3333, 1.0, 0.4416], ["Ga", 0.1667, 0.1667, 0.4416], ["Ga", 0.3333, 0.5, 0.4416], ["Ga", 0.5, 0.8333, 0.4416], ["Ga", 0.5, 0.3333, 0.4416], ["Ga", 0.6667, 0.6667, 0.4416], ["Ga", 0.8333, 1.0, 0.4416], ["Ga", 0.6667, 0.1667, 0.4416], ["Ga", 0.8333, 0.5, 0.4416], ["Ga", 0.0, 0.8333, 0.4416], ["Ga", 1.0, 0.3333, 0.4416], ["N", 0.0, 0.5, 0.4277], ["N", 0.1667, 0.8333, 0.4277], ["N", 0.0, 0.0, 0.4277], ["N", 0.1667, 0.3333, 0.4277], ["N", 0.3333, 0.6667, 0.4277], ["N", 0.3333, 0.1667, 0.4277], ["N", 0.5, 0.5, 0.4277], ["N", 0.6667, 0.8333, 0.4277], ["N", 0.5, 0.0, 0.4277], ["N", 0.6667, 0.3333, 0.4277], ["N", 0.8333, 0.6667, 0.4277], ["N", 0.8333, 0.1667, 0.4277], ["Ga", 0.0, 0.5, 0.385], ["Ga", 0.1667, 0.8333, 0.385], ["Ga", 0.0, 0.0, 0.385], ["Ga", 0.1667, 0.3333, 0.385], ["Ga", 0.3333, 0.6667, 0.385], ["Ga", 0.3333, 0.1667, 0.385], ["Ga", 0.5, 0.5, 0.385], ["Ga", 0.6667, 0.8333, 0.385], ["Ga", 0.5, 0.0, 0.385], ["Ga", 0.6667, 0.3333, 0.385], ["Ga", 0.8333, 0.6667, 0.385], ["Ga", 0.8333, 0.1667, 0.385], ["N", 0.1667, 0.6667, 0.3711], ["N", 0.3333, 1.0, 0.3711], ["N", 0.1667, 0.1667, 0.3711], ["N", 0.3333, 0.5, 0.3711], ["N", 0.5, 0.8333, 0.3711], ["N", 0.5, 0.3333, 0.3711], ["N", 0.6667, 0.6667, 0.3711], ["N", 0.8333, 1.0, 0.3711], ["N", 0.6667, 0.1667, 0.3711], ["N", 0.8333, 0.5, 0.3711], ["N", 0.0, 0.8333, 0.3711], ["N", 1.0, 0.3333, 0.3711], ["H", 0.3333, 1.0, 0.3489], ["H", 0.1667, 0.1667, 0.3489], ["H", 0.3333, 0.5, 0.3489], ["H", 0.5, 0.8333, 0.3489], ["H", 0.6667, 0.6667, 0.3489], ["H", 0.6667, 0.1667, 0.3489], ["H", 0.8333, 0.5, 0.3489], ["H", 0.0, 0.8333, 0.3489], ["H", 1.0, 0.3333, 0.3489], ["Ga", 0.9939, 0.5028, 0.0006], ["Ga", 0.1737, 0.8388, 0.0008], ["Ga", 0.0028, 0.0037, 0.9987], ["Ga", 0.1711, 0.3382, 0.0011], ["Ga", 0.3286, 0.668, 0.002], ["Ga", 0.3366, 0.1705, 0.9988], ["Ga", 0.4992, 0.5076, 0.9996], ["Ga", 0.6646, 0.8364, 0.9975], ["Ga", 0.505, 0.0084, 0.9968], ["Ga", 0.6672, 0.3349, 0.0057], ["Ga", 0.8302, 0.6701, 0.0014], ["Ga", 0.8349, 0.1673, 0.9987], ["N", 0.1612, 0.6671, 0.0145], ["N", 0.3396, 0.0062, 0.0138], ["N", 0.1696, 0.1699, 0.0135], ["N", 0.3329, 0.5043, 0.0157], ["N", 0.4972, 0.8377, 0.0124], ["N", 0.4987, 0.3392, 0.0139], ["N", 0.6647, 0.6729, 0.014], ["N", 0.8351, 0.0004, 0.0131], ["N", 0.6705, 0.1674, 0.0147], ["N", 0.8339, 0.505, 0.0162], ["N", 0.0028, 0.8367, 0.0128], ["N", 0.0008, 0.3378, 0.0126], ["Ga", 0.1657, 0.6666, 0.0569], ["Ga", 0.3354, 0.0014, 0.0561], ["Ga", 0.1672, 0.1667, 0.0562], ["Ga", 0.3334, 0.5004, 0.0572], ["Ga", 0.5004, 0.8348, 0.0556], ["Ga", 0.4981, 0.3341, 0.0566], ["Ga", 0.6657, 0.6678, 0.0563], ["Ga", 0.8335, 0.9995, 0.0557], ["Ga", 0.667, 0.1649, 0.0568], ["Ga", 0.8344, 0.5014, 0.0579], ["Ga", 0.0006, 0.8343, 0.0561], ["Ga", 0.9997, 0.3337, 0.056], ["N", 0.0, 0.5, 0.0705], ["N", 0.1667, 0.8333, 0.0705], ["N", 0.0, 0.0, 0.0705], ["N", 0.1667, 0.3333, 0.0705], ["N", 0.3333, 0.6667, 0.0705], ["N", 0.3333, 0.1667, 0.0705], ["N", 0.5, 0.5, 0.0705], ["N", 0.6667, 0.8333, 0.0705], ["N", 0.5, 0.0, 0.0705], ["N", 0.6667, 0.3333, 0.0705], ["N", 0.8333, 0.6667, 0.0705], ["N", 0.8333, 0.1667, 0.0705], ["Ga", 0.0, 0.5, 0.1132], ["Ga", 0.1667, 0.8333, 0.1132], ["Ga", 0.0, 0.0, 0.1132], ["Ga", 0.1667, 0.3333, 0.1132], ["Ga", 0.3333, 0.6667, 0.1132], ["Ga", 0.3333, 0.1667, 0.1132], ["Ga", 0.5, 0.5, 0.1132], ["Ga", 0.6667, 0.8333, 0.1132], ["Ga", 0.5, 0.0, 0.1132], ["Ga", 0.6667, 0.3333, 0.1132], ["Ga", 0.8333, 0.6667, 0.1132], ["Ga", 0.8333, 0.1667, 0.1132], ["N", 0.1667, 0.6667, 0.1271], ["N", 0.3333, 1.0, 0.1271], ["N", 0.1667, 0.1667, 0.1271], ["N", 0.3333, 0.5, 0.1271], ["N", 0.5, 0.8333, 0.1271], ["N", 0.5, 0.3333, 0.1271], ["N", 0.6667, 0.6667, 0.1271], ["N", 0.8333, 1.0, 0.1271], ["N", 0.6667, 0.1667, 0.1271], ["N", 0.8333, 0.5, 0.1271], ["N", 0.0, 0.8333, 0.1271], ["N", 1.0, 0.3333, 0.1271], ["Ga", 0.1667, 0.6667, 0.1698], ["Ga", 0.3333, 1.0, 0.1698], ["Ga", 0.1667, 0.1667, 0.1698], ["Ga", 0.3333, 0.5, 0.1698], ["Ga", 0.5, 0.8333, 0.1698], ["Ga", 0.5, 0.3333, 0.1698], ["Ga", 0.6667, 0.6667, 0.1698], ["Ga", 0.8333, 1.0, 0.1698], ["Ga", 0.6667, 0.1667, 0.1698], ["Ga", 0.8333, 0.5, 0.1698], ["Ga", 0.0, 0.8333, 0.1698], ["Ga", 1.0, 0.3333, 0.1698], ["N", 0.0, 0.5, 0.1837], ["N", 0.1667, 0.8333, 0.1837], ["N", 0.0, 0.0, 0.1837], ["N", 0.1667, 0.3333, 0.1837], ["N", 0.3333, 0.6667, 0.1837], ["N", 0.3333, 0.1667, 0.1837], ["N", 0.5, 0.5, 0.1837], ["N", 0.6667, 0.8333, 0.1837], ["N", 0.5, 0.0, 0.1837], ["N", 0.6667, 0.3333, 0.1837], ["N", 0.8333, 0.6667, 0.1837], ["N", 0.8333, 0.1667, 0.1837], ["Ga", 0.0, 0.5, 0.2264], ["Ga", 0.1667, 0.8333, 0.2264], ["Ga", 0.0, 0.0, 0.2264], ["Ga", 0.1667, 0.3333, 0.2264], ["Ga", 0.3333, 0.6667, 0.2264], ["Ga", 0.3333, 0.1667, 0.2264], ["Ga", 0.5, 0.5, 0.2264], ["Ga", 0.6667, 0.8333, 0.2264], ["Ga", 0.5, 0.0, 0.2264], ["Ga", 0.6667, 0.3333, 0.2264], ["Ga", 0.8333, 0.6667, 0.2264], ["Ga", 0.8333, 0.1667, 0.2264], ["N", 0.1667, 0.6667, 0.2403], ["N", 0.3333, 1.0, 0.2403], ["N", 0.1667, 0.1667, 0.2403], ["N", 0.3333, 0.5, 0.2403], ["N", 0.5, 0.8333, 0.2403], ["N", 0.5, 0.3333, 0.2403], ["N", 0.6667, 0.6667, 0.2403], ["N", 0.8333, 1.0, 0.2403], ["N", 0.6667, 0.1667, 0.2403], ["N", 0.8333, 0.5, 0.2403], ["N", 0.0, 0.8333, 0.2403], ["N", 1.0, 0.3333, 0.2403], ["H", 0.3333, 1.0, 0.2626], ["H", 0.1667, 0.1667, 0.2626], ["H", 0.3333, 0.5, 0.2626], ["H", 0.5, 0.8333, 0.2626], ["H", 0.6667, 0.6667, 0.2626], ["H", 0.6667, 0.1667, 0.2626], ["H", 0.8333, 0.5, 0.2626], ["H", 0.0, 0.8333, 0.2626], ["H", 1.0, 0.3333, 0.2626], ["O", 0.1592, 0.6716, 0.701], ["Zr", 0.8347, 0.8985, 0.7153], ["O", 0.9564, 0.5243, 0.9583], ["O", 0.6545, 0.8596, 0.9585], ["O", 0.0973, 0.7527, 0.8376], ["O", 0.1718, 0.4743, 0.8661], ["O", 0.0189, 0.5656, 0.8945], ["O", 0.0967, 0.2851, 0.6491], ["O", 0.1077, 0.412, 0.7684], ["O", 0.5109, 0.2631, 0.7424], ["O", 0.5118, 0.9699, 0.8047], ["O", 0.2122, 0.8422, 0.9612], ["O", 0.4158, 0.359, 0.7846], ["Si", 0.3214, 0.5083, 0.9483], ["O", 0.2372, 0.1274, 0.7558], ["Zr", 0.7295, 0.7591, 0.8478], ["O", 0.0209, 0.9078, 0.7188], ["O", 0.9969, 0.636, 0.7489], ["Zr", 0.9311, 0.3309, 0.7912], ["O", 0.888, 0.0846, 0.7031], ["O", 0.7203, 0.3735, 0.863], ["Zr", 0.1743, 0.9903, 0.9325], ["O", 0.7687, 0.1209, 0.794], ["O", 0.7931, 0.6324, 0.9628], ["Zr", 0.974, 0.2611, 0.6816], ["Zr", 0.1464, 0.9208, 0.7532], ["Si", 0.6844, 0.4805, 0.6635], ["O", 0.7292, 0.5068, 0.7723], ["O", 0.6934, 0.4708, 0.6981], ["O", 0.6886, 0.8668, 0.8223], ["O", 0.8024, 0.8982, 0.7567], ["Si", 0.7961, 0.5011, 0.9495], ["Si", 0.1745, 0.368, 0.8393], ["O", 0.146, 0.3862, 0.7081], ["Si", 0.645, 0.1153, 0.8144], ["O", 0.8573, 0.0502, 0.9091], ["O", 0.2558, 0.2312, 0.6944], ["Zr", 0.3618, 0.8263, 0.7326], ["O", 0.0357, 0.7727, 0.9239], ["Si", 0.245, 0.7201, 0.6712], ["O", 0.5513, 0.9246, 0.7454], ["Zr", 0.6459, 0.8868, 0.7795], ["O", 0.8032, 0.1888, 0.6511], ["Si", 0.3893, 0.9326, 0.8887], ["O", 0.0267, 0.2943, 0.8237], ["O", 0.0298, 0.9779, 0.6556], ["Zr", 0.5865, 0.3993, 0.8084], ["Zr", 0.3028, 0.174, 0.8743], ["O", 0.9025, 0.3014, 0.8731], ["Zr", 0.3313, 0.5107, 0.7749], ["O", 0.058, 0.3772, 0.9186], ["Zr", 0.3883, 0.6699, 0.8772], ["O", 0.287, 0.625, 0.7439], ["O", 0.4643, 0.3064, 0.9023], ["Zr", 0.0645, 0.5051, 0.7304], ["O", 0.2744, 0.6206, 0.9626], ["O", 0.5481, 0.6378, 0.8723], ["O", 0.4654, 0.5274, 0.9612], ["O", 0.3555, 0.3967, 0.7372], ["Si", 0.654, 0.1744, 0.663], ["O", 0.0407, 0.0248, 0.9587], ["O", 0.95, 0.7564, 0.7895], ["O", 0.8232, 0.6117, 0.6503], ["Zr", 0.3112, 0.869, 0.8181], ["Si", 0.0348, 0.4296, 0.8878], ["O", 0.2975, 0.4753, 0.8184], ["Si", 0.2917, 0.3856, 0.7035], ["O", 0.3476, 0.7406, 0.8409], ["O", 0.3567, 0.1563, 0.9589], ["O", 0.5322, 0.7173, 0.6441], ["O", 0.8049, 0.6736, 0.8828], ["O", 0.3327, 0.5551, 0.9148], ["Zr", 0.01, 0.7527, 0.8794], ["O", 0.6315, 0.2482, 0.805], ["O", 0.4089, 0.7781, 0.686], ["Zr", 0.7041, 0.3378, 0.7255], ["O", 0.7184, 0.4476, 0.9186], ["Zr", 0.0234, 0.1835, 0.9313], ["O", 0.2303, 0.6044, 0.648], ["O", 0.6445, 0.18, 0.6975], ["O", 0.3285, 0.1269, 0.65], ["O", 0.3999, 0.5317, 0.6879], ["Zr", 0.197, 0.0316, 0.6804], ["Si", 0.3795, 0.2733, 0.7534], ["O", 0.18, 0.9668, 0.8058], ["O", 0.1999, 0.2532, 0.8557], ["O", 0.6853, 0.3505, 0.9659], ["Si", 0.0381, 0.8392, 0.8185], ["O", 0.666, 0.1783, 0.905], ["Si", 0.8964, 0.5928, 0.7776], ["O", 0.5542, 0.0588, 0.9576], ["O", 0.8591, 0.3531, 0.7509], ["O", 0.3735, 0.9974, 0.8575], ["O", 0.6716, 0.3264, 0.6495], ["O", 0.9332, 0.5085, 0.8019], ["Zr", 0.5389, 0.2226, 0.9336], ["O", 0.5459, 0.4714, 0.6505], ["O", 0.5063, 0.6818, 0.7798], ["O", 0.2743, 0.9477, 0.7185], ["Zr", 0.6246, 0.4702, 0.8784], ["O", 0.8544, 0.1565, 0.9591], ["O", 0.2129, 0.8334, 0.6545], ["Zr", 0.6845, 0.0061, 0.9316], ["O", 0.9454, 0.8612, 0.8425], ["O", 0.1959, 0.3531, 0.9605], ["Si", 0.5018, 0.6957, 0.6789], ["O", 0.531, 0.0362, 0.6489], ["O", 0.4708, 0.3258, 0.8471], ["Si", 0.737, 0.2431, 0.8731], ["O", 0.5127, 0.8911, 0.8945], ["O", 0.6733, 0.1202, 0.849], ["O", 0.259, 0.7745, 0.8968], ["O", 0.1425, 0.96, 0.8859], ["O", 0.685, 0.5754, 0.8317], ["O", 0.9209, 0.3983, 0.6976], ["O", 0.2689, 0.8415, 0.7718], ["Zr", 0.1405, 0.6697, 0.9345], ["O", 0.646, 0.7664, 0.6968], ["O", 0.1864, 0.1678, 0.9131], ["O", 0.3781, 0.0391, 0.912]]}, "definitions": "The barrier for holes is the channel's valence edge less the insulator's, and that for electrons is the insulator's conduction edge less the channel's. By our own rule, the glass's valence edge passes over one filled level for every 20 anions, which in oxides usually puts it 0.2 to 0.7 eV under the highest, and with nitrogen can put it further. Its conduction edge passes over up to as many empty levels that are spread over fewer than ten atoms.", "notes_on_the_results": {"known_limit": "Against 12 measured cases on GaN and SiC, ten of this method's conduction edges were within about 0.8 eV, as often high as low. MgO's was about 3 eV too low, and that of an oxide of Al and Ti 1.5 eV too high. So a change in the barrier for electrons between insulators was no better than predicting none. "}, "run_times": ["r²SCAN and HSE06 on the channel's crystal (4 atoms): 11 s on 16 vCPUs (Intel Xeon).", "melt, quench and vibrations of the glass with PET-MAD, 6 runs (105 atoms): 1,181 to 1,304 s each on 4 vCPUs (Intel Xeon).", "r²SCAN relaxation of the glass in the DFT code, 6 runs (105 atoms): 92 to 478 s each on 16 vCPUs (AMD EPYC, Intel Xeon).", "levels of the glass in the DFT code, once with HSE06 and twice with dielectric-dependent PBE0, 6 runs (105 atoms): 206 to 408 s each on 16 vCPUs (AMD EPYC, Intel Xeon).", "melt and quench of the insulator on the channel with PET-MAD, 10 runs (288 atoms): 1,072 to 1,802 s each on 16 vCPUs (AMD EPYC).", "r²SCAN relaxation of the stack in the DFT code, 10 runs (378 atoms): 328 to 845 s each on 16 vCPUs (AMD EPYC, Intel Xeon)."]}